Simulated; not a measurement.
{"formula": "AsS2", "space_group": "P-1", "property": "surface energy and band edges", "of": {"face": "(1 1 2)", "termination": "AsS2, with AsS2 at 0.59 Å beneath it as cut"}, "method": {"name": "r²SCAN+rVV10 on a slab", "program": "dft"}, "notes": ["The cut breaks 4.0 As–S (2.38 Å) bonds per nm², for the two new faces together.", "The slab is bare and stoichiometric. A learned potential (PET-OMat) chose its cut and starting positions, from which r²SCAN+rVV10 relaxed it.", "The remaining notes are on the crystal's structure and ground state.", "The gap in r²SCAN+rVV10 is typically 20 to 30% too narrow, by our tests."], "caution": "Some of these results are doubtful; see the notes after them.", "values": {"surface_energy_J_per_m2": null, "ionisation_energy_eV": null, "electron_affinity_eV": null}, "structure": {"cell": {"a": 3.878, "b": 5.65, "c": 7.351, "alpha": 68.69, "beta": 75.16, "gamma": 83.05}, "sites": [["As", "2i", 0.2328, 0.427, 0.2235], ["S", "2i", 0.2674, 0.7641, 0.9393], ["S", "2i", 0.4727, 0.3548, 0.6394]], "relaxed_in": "r²SCAN+rVV10", "starting_structure": "a calculated one from the Alexandria database", "slab": {"atoms": 30, "thickness_A": 14.6, "surface_cell": {"a": 6.45, "b": 7.84, "gamma": 100.3}}}, "ground_state": {"method": "r²SCAN+rVV10", "program": "dft", "energy_above_hull_meV_per_atom": 78, "magnetic_order": "none"}, "notes_on_the_results": {"notes": ["More than 3.5 Å below the face, neighbouring atoms move 0.8 Å against each other as the slab relaxes, so it may no longer be a piece of this crystal. So its figures are unreliable, and none is given as a value.", "The remaining notes are on the crystal's structure and ground state.", "Another structure of this formula, one from OQMD in space group C2, whose strongest bonds, judged by their lengths, form layers, lies 62 meV per atom below the crystal.", "Another structure of this formula, one from the Materials Project in space group P2_1, lies 59 meV per atom below the crystal."], "on_the_method": {"known_error": "None applies, since it gives no value."}}, "run_times": {"this_property": ["The learned potential PET-OMat, first guess at the structure, which DFT may not use (6 atoms): 10 s on 4 vCPUs (AMD EPYC).", "The learned potential PET-OMat, screening and relaxations of candidate slabs, 3 runs (at most 128 atoms): from 42 s (1 face) to 2.2 min (14 faces) on 16 vCPUs, summing to 3.9 min.", "r²SCAN+rVV10 relaxation in a fixed cell, 5 runs (cell with vacuum): from 9 s (24 atoms, 15 k-points, 2 steps) to 71 s (30 atoms, 9 k-points, 11 steps) on 16 vCPUs, summing to 2.8 min.", "r²SCAN+rVV10 single point, 5 runs (cell with vacuum): from 11 s (18 atoms, 18 k-points) to 21 s (42 atoms, 9 k-points) on 16 vCPUs (Intel Xeon), summing to 76 s.", "r²SCAN+rVV10 single point, 5 runs: from 10 s (6 atoms, 90 k-points) to 31 s (30 atoms, 4 k-points, cell with vacuum) on 4 vCPUs (Intel Xeon), summing to 85 s.", "r²SCAN+rVV10 single point with band energies, 2 runs (cell with vacuum): 15 s (42 atoms, 9 k-points, bands at 20 k-points) and 31 s (24 atoms, 18 k-points, bands at 35 k-points) on 16 vCPUs.", "r²SCAN+rVV10 single point with band energies (6 atoms, 72 k-points, bands at 1 k-point): 7 s on 4 vCPUs (Intel Xeon).", "HSE06 single point with band energies (6 atoms, 72 k-points, bands at 8 k-points): 16 s on 16 vCPUs (Intel Xeon).", "HSE06 single point, 2 runs (cell with vacuum): 20 s (18 atoms, 8 k-points) and 32 s (30 atoms, 4 k-points) on 16 vCPUs (Intel Xeon).", "Together these used 2.8 vCPU-hours.", "These runs were for 3 cuts of its faces together."]}}